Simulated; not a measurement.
{"step": "PCH3* → CH3* + P*", "face": "θ-CuAl₂(101)", "about": "Part of a network of reactions for the thermal atomic layer deposition of CuAl2 on itself. The slab was cut from the crystal at rev-vdW-DF2's lattice (a = 6.044, c = 4.870 Å), and is 6.3 Å thick, with its lowest 42% of atoms held and Al and Cu outermost. In rev-vdW-DF2 its surface energy is 20% above that of the lowest face that was tried, (001), at chemical potentials midway between those of the film's equilibria with its two neighbouring solids. In rev-vdW-DF2's tests of this slab with Cl, CO and an adatom, a finer k-mesh than the energies' moved an energy of adsorption by up to 0.03 eV (2.5%), a wider cell (where the site was the same) by 0.01 eV (1.1%), and more held layers by 0.11 eV (10.4%), where the percentages are of those energies' mean size. By rev-vdW-DF2's static energies this ending would take up more Al even at the film's Al-poor limit, so a lone fragment here binds to a face that would probably be partly covered. The film is taken to be this form of the crystal, though it may grow in another, or be amorphous.", "method": "Plane-wave PAW DFT in our DFT code. rev-vdW-DF2 made the structures and vibrations, from starts that learned potentials proposed, and r²SCAN+rVV10, optB88-vdW and RPBE are single points on those structures. optB88-vdW is close kin to rev-vdW-DF2, so their agreement shows little, and RPBE has no dispersion, so it binds large fragments too weakly. A star marks what is adsorbed. Each fragment is alone in its cell on a clean face, where a film that grows is crowded and rough. Energies are electronic, with no zero-point energy unless they say so. The slab is Al48Cu24, with its lowest 30 atoms held, in a cell of 1.41 nm² by 22.5 Å, with a dipole correction. Its k-mesh is 2×2 shifted for structures and 3×3 shifted for energies, which are extrapolated from a Gaussian smearing of 0.2 eV. Each energy had a search for lower electronic states. rev-vdW-DF2's also tested for a magnet, and the other methods have spin only where it found one. Wavenumbers are with the slab held still, so by the reduced mass the stretch of a bond to one of its atoms is too low, by up to about half where that atom is much the lighter. Reactants and products are each at their lowest found, and apart, from runs that aren't among those timed here. Atoms count as bonded within 1.22 times the sum of their covalent radii plus 0.1 Å, and hollows of different stacking aren't told apart.", "search": "The learned potential PET-MAD began 18 scans and 40 guesses with the bonds half made, and refined the lowest, which it also tried at 24 other places. Another learned potential climbed from 32 copies of the lowest tops. DFT tried 4 of the lowest paths, and a lower one may exist. Moves between sites and conformers are taken to be faster than the step. One calculator jumped between all these structures, which is the likely cause of any warning on its trajectory's energy.", "known_errors": ["Against 15 barriers of small molecules on Ru, Rh, Ir and NiAl, derived from measurements (three are those of functionals that match molecular beams, one of them RPBE), the mean absolute error was 0.41 eV (46% of the mean size) in rev-vdW-DF2, 0.50 (55%) in r²SCAN+rVV10, 0.35 (39%) in optB88-vdW and 0.16 (18%) in RPBE. On average rev-vdW-DF2 put the 7 from the gas 0.56 eV (77%) too low, the 5 splittings on the surface 0.29 eV (31%) too low and the 3 recombinations 0.28 eV (22%) too high. In rev-vdW-DF2, 29 differences between them of over 0.2 eV (0.87 on average) were 58% off, and 86% had the right sign. So rev-vdW-DF2 missed our pass mark (0.2 eV and 25%, with differences under 50% off and 85% right in sign). RPBE met it. Trends between faces are barely tested. No measured case had a halogen, a precursor or a large ligand, or was on Mo or a silicide.", "A random 162 steps were searched again on PET-MAD alone, about three times as hard and from another seed. In rev-vdW-DF2 its top was over 0.1 eV lower (about 14% of a typical barrier) in 24, and that much higher in 11. Only 10 of the lower ones were converged saddles that lead to the products, and those were at most 0.5 eV lower.", "As a test of the program alone, VASP made r²SCAN+rVV10 single points on the same structures for 1099 steps of smaller fragments without spin. Its barriers differed from our DFT code's by a mean 0.004 eV (0.6% of their mean size), and by at most 0.03."], "outcome": "The top is a saddle that was converged on DFT's forces, with a negative curvature along its mode. DFT relaxations from its two sides gave the structures before and after it. Those could stop at 0.05 eV/Å, so either may be a shelf and no true minimum.", "top_above_the_reactants_eV": {"rev-vdW-DF2": 1.11, "r²SCAN+rVV10": 1.28, "optB88-vdW": 1.15, "RPBE": 1.26, "range": "0.17 eV, 14% of their mean size (0.17 eV without RPBE)"}, "reaction_energy_eV": {"rev-vdW-DF2": -0.15, "r²SCAN+rVV10": -0.17, "optB88-vdW": -0.13, "RPBE": -0.04, "range": "0.13 eV, 106% of their mean size (0.04 eV without RPBE)", "signs": "agree"}, "rates": {"about": "By transition-state theory, at kT/h over the highest in free energy of the top and the two sides, with no tunnelling, diffusion or count of equivalent paths. Where two fragments meet, a constant is per site, and is to be multiplied by both coverages. The adsorbate's atoms vibrate harmonically on a rigid slab, with imaginary modes and those under 50 cm⁻¹ raised to that, which understates the entropy of what is loosely bound.", "°C": [200, 300, 400], "forward": {"rev-vdW-DF2_zero_point_change_to_the_top_eV": -0.07, "rev-vdW-DF2_prefactor_over_the_top_at_300_°C_per_s": "2.7e+12", "log10_rate_constant_per_s": {"rev-vdW-DF2": [1.4, 3.3, 4.7], "r²SCAN+rVV10": [-0.4, 1.9, 3.5], "optB88-vdW": [0.9, 2.9, 4.4], "RPBE": [-0.3, 2.0, 3.6], "range": [1.8, 1.4, 1.2], "range_without_RPBE": [1.8, 1.4, 1.2]}}, "backward": {"rev-vdW-DF2_zero_point_change_to_the_top_eV": -0.01, "rev-vdW-DF2_prefactor_over_the_top_at_300_°C_per_s": "1.9e+12", "log10_rate_constant_per_s": {"rev-vdW-DF2": [-1.0, 1.4, 3.0], "r²SCAN+rVV10": [-3.0, -0.3, 1.6], "optB88-vdW": [-1.2, 1.1, 2.8], "RPBE": [-1.4, 1.0, 2.7], "range": [2.0, 1.7, 1.4], "range_without_RPBE": [2.0, 1.7, 1.4]}}}, "in_rev-vdW-DF2": {"apart": {"PCH3*": "P to 2 Al and 1 Cu", "CH3*": "C to 1 Al", "P*": "P to 4 Al and 1 Cu"}, "along_the_path": {"before": {"eV_against_the_top_on_the_structures_mesh": -0.91, "parting_C1–P5_Å": 1.88, "bonded": "P to 4 Al and 1 Cu"}, "top": {"eV_against_the_top_on_the_structures_mesh": 0.0, "parting_C1–P5_Å": 2.31, "bonded": "C to 1 Al; P to 4 Al and 1 Cu"}, "after": {"eV_against_the_top_on_the_structures_mesh": -1.03, "parting_C1–P5_Å": 3.54, "bonded": "C to 1 Al; P to 4 Al and 1 Cu"}}, "at_the_top": {"bonds_to_the_slab_Å": {"C1–Al(s)": [2.29], "P5–Al(s)": [2.42, 2.52, 2.56, 2.58], "P5–Cu(s)": [2.58]}, "own_bonds_Å": {"C1–H2": 1.1, "C1–H3": 1.1, "C1–H4": 1.11, "C1–P5": 2.31}, "bader_charge_e": -1.73, "bader_charges_e": {"C1": -0.46, "H2": 0.03, "H3": 0.03, "H4": 0.0, "P5": -1.34}, "work_function_eV": {"clean": 4.6, "with_it": 4.4}, "d_band_centre_of_the_bonded_atoms_when_clean_eV": -3.3, "largest_move_of_a_slab_atom_Å": 0.59, "wavenumbers_cm-1": "347i 133 140 166 221 249 274 571 686 1127 1345 1379 2848 2991 3068", "structure_Å": "C1 0.00 0.00 2.05; H2 0.84 0.38 2.64; H3 -0.47 -0.88 2.50; H4 -0.76 0.81 2.02; P5 1.41 -1.08 0.56; Al(s) -0.33 0.45 -0.18; Al(s) 1.86 -1.26 -1.95; Cu(s) 3.84 -1.34 -0.26; Al(s) 2.65 1.03 -0.08; Al(s) -0.28 -2.94 0.00"}}, "run_times": ["a search for a fragment's poses with the learned potential PET-MAD (77 atoms): 118 s on 16 vCPUs (AMD EPYC).", "a search for a step's saddles with the learned potential PET-MAD (77 atoms): 998 s on 16 vCPUs (Intel Xeon).", "rev-vdW-DF2 search for a saddle and its ends in our DFT code, with the learned potential PET-MAD choosing the steps, 2 runs (77 atoms): 443 to 752 s each on 16 vCPUs (AMD EPYC, Intel Xeon).", "rev-vdW-DF2 relaxation of a slab in our DFT code (72 atoms): 53 s on 16 vCPUs (Intel Xeon).", "rev-vdW-DF2 single point on a slab in our DFT code, with a search for lower electronic states, 3 runs (72 to 77 atoms): 18 to 276 s each on 16 vCPUs (AMD EPYC, Intel Xeon).", "r²SCAN+rVV10 single point on a slab in our DFT code, with a search for lower electronic states, 2 runs (72 to 77 atoms): 145 to 152 s each on 16 vCPUs (AMD EPYC, Intel Xeon).", "optB88-vdW single point on a slab in our DFT code, with a search for lower electronic states, 2 runs (72 to 77 atoms): 28 to 93 s each on 16 vCPUs (AMD EPYC, Intel Xeon).", "RPBE single point on a slab in our DFT code, with a search for lower electronic states, 2 runs (72 to 77 atoms): 21 to 38 s each on 16 vCPUs (AMD EPYC, Intel Xeon).", "searches for saddles and their ends with a learned potential, and not DFT (77 atoms): 25 s on one shared H100.", "rev-vdW-DF2 force constants of an adsorbate by finite differences in our DFT code (77 atoms): 375 s on 16 vCPUs (AMD EPYC)."]}